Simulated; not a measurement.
{"material": "HfSi₂ on diamond(110)", "family": "contacts to diamond", "design": {"semiconductor": "diamond", "face": "(110)", "contact": "HfSi2", "termination": null}, "name": "HfSi₂ on diamond(110)", "semiconductor": "diamond", "semiconductor_face": "(110)", "contact": "HfSi2", "contact_structure": "C49", "contact_space_group": "Cmcm", "spin": "none, so any magnetic order is left out", "terminating_element": null, "segregated_element": null, "method": "Periodic cells of alternating semiconductor and contact, each with two interfaces and its own orientation of the contact, which takes the strain. The learned potential PET-MAD chose each cell's endings and arrangement. Our DFT code then relaxed all but the semiconductor's middle in r²SCAN (PAW, 480 eV). A barrier joins r²SCAN's Fermi level to the bulk's HSE06 band edges through the electrostatic potential in that middle, with spin–orbit coupling in the valence edge. It and the interface energy are means of the cell's two interfaces. The interface energy is against the bulk semiconductor and the strained contact, whose strain energy is the learned potential's, at the chemical potentials given, which are in the middle of any range that is left free, and against the pure element for any added atoms. That with no reservoir has each cell at the potentials that favour it least, of those that the two crystals allow. A relaxation has settled once its forces are under 0.12 eV/Å and the next step promises under 0.03 eV, or once they are under 0.35 eV/Å and two steps have gained under 0.03 eV.", "check_against_measurements": {"summary": "This method failed its comparison with measurements on such contacts. Against published hole barriers of 38 contacts on bare or terminated diamond, it was 0.62 eV off (root mean square), and 0.31 eV too high on average. The difference between two contacts or terminations was 0.66 eV off, which ties with the 0.67 eV of predicting none. Compounds and interface energies are unchecked. That comparison came before terminated faces were made to keep their order, and a rerun of most of those cases was no better. The calculated gap is 5.30 eV, against a measured 5.47 (as quoted by Baumann and Nemanich, Journal of Applied Physics 83, 2072, 1998). So these values are this method's, and aren't known to be a real contact's.", "properties": {}}, "notes": ["every interface is clean and at 0 K; the search lets the outer 3 to 4 Å of each crystal mix, which for a reactive metal can take up most or all of the contact, as that may be only 11 Å thick", "the search is short and can miss the lowest arrangement, and the barriers have no image lowering or band bending", "the k-mesh is shifted to leave out the zone's centre, so states at a band's very edge aren't sampled; a negative barrier means that the Fermi level lies in the band, and its size is rough", "VASP supplied the band edges' small steps from the k-mesh to the true extrema, and the spin–orbit shift"], "electron_barrier_eV": 4.5, "hole_barrier_eV": 0.8, "hse06_band_gap_eV": 5.3, "interface_energy_J_per_m2": 3.5, "interface_energy_with_no_reservoir_J_per_m2": 3.92, "values_are": "means over the cells", "cells_without_a_result": 0, "barrier_standard_error_eV": 0.09, "barrier_standard_error_is": "from these cells' scatter", "chemical_potentials_against_the_elements_eV": {"C": 0.0, "Hf": -0.84, "Si": -0.42}, "cells": [{"contact_face": "(010)", "contact_strains_percent": [3.3, -2.2], "area_angstrom2": 53.8, "formula": "C156Hf24Si40", "electron_barrier_eV": 4.64, "hole_barrier_eV": 0.66, "interface_energy_J_per_m2": 3.28, "k_mesh": [4, 4, 1], "largest_force_eV_per_angstrom": 0.206, "relaxation_settled": true, "thickest_mixed_layer_angstrom": 0.0, "contact_atoms": 64, "contact_atoms_over_3.6_angstrom_from_the_semiconductors": 48, "structure_from_the_learned_potential": {"lattice_angstrom": [[0.0, 7.121, 0.0], [-7.553, 0.0, 0.0], [1.254, 1.81, 36.358]], "species": ["Hf", "Hf", "Hf", "Hf", "Si", "Si", "Si", "Si", "Si", "Si", "Hf", "Hf", "Hf", "Hf", "Si", "Si", "C", "C", "C", "C", "C", "C", "C", "C", "C", "C", "C", "C", "C", "C", "C", "C", "C", "C", "C", "C", "C", "C", "C", "C", "C", "C", "C", "C", "C", "C", "C", "C", "C", "C", "C", "C", "C", "C", "C", "C", "C", "C", "C", "C", "C", "C", "C", "C", "C", "C", "C", "C", "C", "C", "C", "C", "C", "C", "C", "C", "C", "C", "C", "C", "C", "C", "C", "C", "C", "C", "C", "C", "C", "C", "C", "C", "C", "C", "C", "C", "C", "C", "C", "C", "C", "C", "C", "C", "C", "C", "C", "C", "C", "C", "C", "C", "C", "C", "C", "C", "C", "C", "C", "C", "C", "C", "C", "C", "C", "C", "C", "C", "C", "C", "C", "C", "C", "C", "C", "C", "C", "C", "C", "C", "C", "C", "C", "C", "C", "C", "C", "C", "C", "C", "C", "C", "C", "C", "C", "C", "C", "C", "C", "C", "C", "C", "C", "C", "C", "C", "C", "C", "C", "C", "C", "C", "Si", "Si", "Hf", "Hf", "Hf", "Hf", "Si", "Si", "Si", "Si", "Si", "Si", "Hf", "Hf", "Hf", "Hf", "Si", "Si", "Si", "Si", "Si", "Si", "Si", "Si", "Hf", "Hf", "Hf", "Hf", "Si", "Si", "Si", "Si", "Si", "Si", "Si", "Si", "Hf", "Hf", "Hf", "Hf", "Si", "Si", "Si", "Si", "Si", "Si", "Si", "Si"], "cartesian_positions_angstrom": [[-2.022, 1.084, -11.838], [-2.022, 4.644, -11.838], [-5.54, 1.084, -11.837], [-5.54, 4.645, -11.837], [-0.005, 6.435, -11.577], [-0.005, 2.875, -11.577], [-3.78, 6.367, -10.525], [-3.78, 2.806, -10.526], [-0.004, 1.114, -9.982], [-0.002, 4.676, -9.982], [-1.571, 6.457, -8.815], [-5.989, 2.897, -8.814], [-1.571, 2.901, -8.816], [-5.989, 6.461, -8.811], [-3.778, 4.559, -8.703], [-3.777, 0.999, -8.703], [-7.554, 2.627, -6.964], [-0.002, 6.194, -6.963], [-1.27, 5.366, -6.903], [-3.771, 5.384, -6.908], [-3.781, 1.826, -6.908], [-6.283, 1.801, -6.903], [-1.272, 1.806, -6.909], [-6.289, 5.361, -6.902], [-2.517, 6.221, -6.854], [-5.037, 2.659, -6.857], [-5.035, 6.208, -6.857], [-2.522, 2.654, -6.861], [-1.262, 4.434, -5.697], [-7.564, 3.562, -5.703], [0.002, 0.002, -5.698], [-1.249, 0.88, -5.701], [-6.294, 0.872, -5.692], [-6.306, 4.431, -5.69], [-3.78, 4.44, -5.669], [-2.516, 0.018, -5.656], [-3.774, 0.888, -5.664], [-5.036, 3.573, -5.658], [-5.027, 0.014, -5.669], [-2.526, 3.572, -5.666], [-0.001, 2.671, -4.426], [-1.261, 5.338, -4.413], [-6.3, 1.781, -4.41], [-1.256, 1.78, -4.414], [-0.008, 6.23, -4.423], [-6.301, 5.347, -4.409], [-3.778, 5.342, -4.412], [-2.519, 6.231, -4.401], [-5.04, 2.672, -4.399], [-2.514, 2.676, -4.404], [-3.776, 1.79, -4.407], [-5.036, 6.235, -4.407], [0.0, 0.0, -3.147], [-1.259, 4.451, -3.147], [0.0, 3.561, -3.147], [-1.259, 0.89, -3.147], [-5.036, 0.0, -3.147], [-6.294, 4.451, -3.147], [-5.036, 3.561, -3.147], [-6.294, 0.89, -3.147], [-2.518, 0.0, -3.147], [-3.777, 4.451, -3.147], [-2.518, 3.561, -3.147], [-3.777, 0.89, -3.147], [-6.294, 1.78, -1.888], [0.0, 6.231, -1.888], [-6.294, 5.341, -1.888], [0.0, 2.67, -1.888], [-3.777, 1.78, -1.888], [-5.036, 6.231, -1.888], [-3.777, 5.341, -1.888], [-5.036, 2.67, -1.888], [-1.259, 1.78, -1.888], [-2.518, 6.231, -1.888], [-1.259, 5.341, -1.888], [-2.518, 2.67, -1.888], [-5.036, 3.561, -0.629], [-6.294, 0.89, -0.629], [-5.036, 0.0, -0.629], [-6.294, 4.451, -0.629], [-2.518, 3.561, -0.629], [-3.777, 0.89, -0.629], [-2.518, 0.0, -0.629], [-3.777, 4.451, -0.629], [0.0, 3.561, -0.629], [-1.259, 0.89, -0.629], [0.0, 0.0, -0.629], [-1.259, 4.451, -0.629], [-3.777, 5.341, 0.629], [-5.036, 2.67, 0.629], [-3.777, 1.78, 0.629], [-5.036, 6.231, 0.629], [-1.259, 5.341, 0.629], [-2.518, 2.67, 0.629], [-1.259, 1.78, 0.629], [-2.518, 6.231, 0.629], [-6.294, 5.341, 0.629], [-7.553, 2.67, 0.629], [-6.294, 1.78, 0.629], [-7.553, 6.231, 0.629], [-2.518, 0.0, 1.888], [-3.777, 4.451, 1.888], [-2.518, 3.561, 1.888], [-3.777, 0.89, 1.888], [0.0, 0.0, 1.888], [-1.259, 4.451, 1.888], [0.0, 3.561, 1.888], [-1.259, 0.89, 1.888], [-5.036, 0.0, 1.888], [-6.294, 4.451, 1.888], [-5.036, 3.561, 1.888], [-6.294, 0.89, 1.888], [-1.259, 1.78, 3.147], [-2.518, 6.231, 3.147], [-1.259, 5.341, 3.147], [-2.518, 2.67, 3.147], [-6.294, 1.78, 3.147], [-7.553, 6.231, 3.147], [-6.294, 5.341, 3.147], [-7.553, 2.67, 3.147], [-3.777, 1.78, 3.147], [-5.036, 6.231, 3.147], [-3.777, 5.341, 3.147], [-5.036, 2.67, 3.147], [-7.56, 3.556, 4.406], [-5.034, 0.012, 4.395], [-0.004, 0.004, 4.399], [-3.77, 4.438, 4.403], [-6.299, 0.891, 4.403], [-1.255, 4.457, 4.41], [-6.306, 4.452, 4.407], [-1.262, 0.89, 4.414], [-3.774, 0.893, 4.409], [-2.505, 3.559, 4.413], [-5.042, 3.567, 4.403], [-2.52, 7.124, 4.41], [-0.009, 6.233, 5.652], [-0.001, 2.676, 5.666], [-5.035, 6.249, 5.652], [-5.029, 2.678, 5.659], [-6.293, 5.347, 5.666], [-3.785, 5.336, 5.661], [-6.291, 1.787, 5.659], [-1.273, 5.34, 5.676], [-2.53, 6.236, 5.683], [-3.777, 1.771, 5.676], [-2.524, 2.669, 5.683], [-1.264, 1.785, 5.672], [-7.556, 0.005, 6.917], [-5.05, 0.014, 6.92], [-0.009, 3.581, 6.92], [-5.044, 3.576, 6.918], [-6.301, 4.445, 6.927], [-6.305, 0.883, 6.918], [-3.783, 4.44, 6.949], [-1.274, 4.438, 6.957], [-2.517, 7.126, 6.963], [-2.53, 3.568, 6.955], [-1.26, 0.873, 6.946], [-3.78, 0.865, 6.955], [-5.042, 6.211, 8.112], [-7.554, 6.212, 8.115], [-7.555, 2.655, 8.109], [-5.044, 2.65, 8.109], [-1.252, 5.368, 8.163], [-3.791, 5.368, 8.161], [-6.3, 5.384, 8.168], [-1.253, 1.808, 8.154], [-3.792, 1.803, 8.16], [-6.302, 1.822, 8.161], [-2.522, 6.191, 8.22], [-2.524, 2.632, 8.214], [-6.3, 4.585, 9.963], [-6.305, 1.024, 9.961], [-4.091, 6.494, 10.067], [-0.958, 6.487, 10.069], [-0.96, 2.937, 10.062], [-4.093, 2.923, 10.067], [-2.522, 1.146, 11.237], [-2.528, 4.706, 11.237], [-6.301, 6.397, 11.776], [-6.303, 2.836, 11.775], [-2.528, 6.465, 12.84], [-2.528, 2.905, 12.839], [-0.51, 1.115, 13.092], [-0.511, 4.675, 13.091], [-4.544, 1.115, 13.092], [-4.544, 4.675, 13.092], [-2.531, 1.114, 15.144], [-6.306, 1.108, 15.207], [-2.531, 4.674, 15.144], [-6.306, 4.668, 15.207], [-0.611, 2.891, 15.212], [-4.446, 2.891, 15.211], [-0.611, 6.452, 15.211], [-4.446, 6.452, 15.211], [-2.528, 2.889, 17.272], [-6.303, 2.888, 17.337], [-2.528, 6.45, 17.272], [-6.303, 6.449, 17.337], [-0.642, 1.108, 18.018], [-4.411, 1.108, 18.019], [-0.642, 4.669, 18.018], [-4.411, 4.669, 18.019], [-0.633, 2.888, 19.6], [-4.419, 2.888, 19.601], [-0.633, 6.448, 19.6], [-4.418, 6.448, 19.601], [-6.303, 1.108, 20.344], [-2.526, 1.106, 20.277], [-6.303, 4.669, 20.344], [-2.526, 4.667, 20.277], [-0.669, 1.108, 22.4], [-4.386, 1.11, 22.4], [-0.669, 4.669, 22.4], [-4.386, 4.67, 22.4], [-6.304, 2.892, 22.47], [-2.527, 2.886, 22.404], [-6.304, 6.452, 22.47], [-2.527, 6.447, 22.404]]}, "structure_relaxed_in_r2scan": {"lattice_angstrom": [[0.0, 7.121, 0.0], [-7.553, 0.0, 0.0], [1.257, 1.704, 36.286]], "species": ["Hf", "Hf", "Hf", "Hf", "Si", "Si", "Si", "Si", "Si", "Si", "Hf", "Hf", "Hf", "Hf", "Si", "Si", "C", "C", "C", "C", "C", "C", "C", "C", "C", "C", "C", "C", "C", "C", "C", "C", "C", "C", "C", "C", "C", "C", "C", "C", "C", "C", "C", "C", "C", "C", "C", "C", "C", "C", "C", "C", "C", "C", "C", "C", "C", "C", "C", "C", "C", "C", "C", "C", "C", "C", "C", "C", "C", "C", "C", "C", "C", "C", "C", "C", "C", "C", "C", "C", "C", "C", "C", "C", "C", "C", "C", "C", "C", "C", "C", "C", "C", "C", "C", "C", "C", "C", "C", "C", "C", "C", "C", "C", "C", "C", "C", "C", "C", "C", "C", "C", "C", "C", "C", "C", "C", "C", "C", "C", "C", "C", "C", "C", "C", "C", "C", "C", "C", "C", "C", "C", "C", "C", "C", "C", "C", "C", "C", "C", "C", "C", "C", "C", "C", "C", "C", "C", "C", "C", "C", "C", "C", "C", "C", "C", "C", "C", "C", "C", "C", "C", "C", "C", "C", "C", "C", "C", "C", "C", "C", "C", "Si", "Si", "Hf", "Hf", "Hf", "Hf", "Si", "Si", "Si", "Si", "Si", "Si", "Hf", "Hf", "Hf", "Hf", "Si", "Si", "Si", "Si", "Si", "Si", "Si", "Si", "Hf", "Hf", "Hf", "Hf", "Si", "Si", "Si", "Si", "Si", "Si", "Si", "Si", "Hf", "Hf", "Hf", "Hf", "Si", "Si", "Si", "Si", "Si", "Si", "Si", "Si"], "cartesian_positions_angstrom": [[-2.015, 1.455, -11.764], [-2.014, 5.016, -11.765], [-5.537, 1.455, -11.764], [-5.538, 5.016, -11.764], [0.001, 6.806, -11.354], [0.001, 3.246, -11.354], [-3.776, 6.774, -10.539], [-3.776, 3.214, -10.539], [0.0, 1.472, -9.838], [0.0, 5.032, -9.838], [-1.585, 6.818, -8.721], [-5.968, 3.256, -8.721], [-1.585, 3.256, -8.721], [-5.968, 6.818, -8.72], [-3.776, 4.971, -8.82], [-3.776, 1.411, -8.822], [-7.553, 2.626, -6.938], [-0.0, 6.187, -6.938], [-1.277, 5.351, -6.93], [-3.776, 5.406, -6.872], [-3.777, 1.845, -6.871], [-6.276, 1.79, -6.93], [-1.277, 1.79, -6.93], [-6.276, 5.351, -6.93], [-2.524, 6.216, -6.846], [-5.028, 2.655, -6.845], [-5.028, 6.215, -6.846], [-2.525, 2.655, -6.846], [-1.26, 4.436, -5.683], [-7.555, 3.561, -5.697], [0.002, -0.001, -5.695], [-1.258, 0.873, -5.685], [-6.293, 0.874, -5.682], [-6.296, 4.434, -5.684], [-3.778, 4.442, -5.672], [-2.516, 0.011, -5.652], [-3.774, 0.883, -5.67], [-5.038, 3.572, -5.651], [-5.034, 0.014, -5.655], [-2.518, 3.574, -5.653], [-0.003, 2.671, -4.414], [-1.255, 5.344, -4.413], [-6.301, 1.784, -4.413], [-1.255, 1.78, -4.415], [0.002, 6.229, -4.413], [-6.296, 5.342, -4.414], [-3.78, 5.348, -4.405], [-2.518, 6.232, -4.397], [-5.038, 2.671, -4.397], [-2.513, 2.673, -4.399], [-3.775, 1.79, -4.404], [-5.038, 6.236, -4.4], [0.0, 0.0, -3.147], [-1.259, 4.451, -3.147], [0.0, 3.561, -3.147], [-1.259, 0.89, -3.147], [-5.036, 0.0, -3.147], [-6.294, 4.451, -3.147], [-5.036, 3.561, -3.147], [-6.294, 0.89, -3.147], [-2.518, 0.0, -3.147], [-3.777, 4.451, -3.147], [-2.518, 3.561, -3.147], [-3.777, 0.89, -3.147], [-6.294, 1.78, -1.888], [0.0, 6.231, -1.888], [-6.294, 5.341, -1.888], [0.0, 2.67, -1.888], [-3.777, 1.78, -1.888], [-5.036, 6.231, -1.888], [-3.777, 5.341, -1.888], [-5.036, 2.67, -1.888], [-1.259, 1.78, -1.888], [-2.518, 6.231, -1.888], [-1.259, 5.341, -1.888], [-2.518, 2.67, -1.888], [-5.036, 3.561, -0.629], [-6.294, 0.89, -0.629], [-5.036, 0.0, -0.629], [-6.294, 4.451, -0.629], [-2.518, 3.561, -0.629], [-3.777, 0.89, -0.629], [-2.518, 0.0, -0.629], [-3.777, 4.451, -0.629], [0.0, 3.561, -0.629], [-1.259, 0.89, -0.629], [0.0, 0.0, -0.629], [-1.259, 4.451, -0.629], [-3.777, 5.341, 0.629], [-5.036, 2.67, 0.629], [-3.777, 1.78, 0.629], [-5.036, 6.231, 0.629], [-1.259, 5.341, 0.629], [-2.518, 2.67, 0.629], [-1.259, 1.78, 0.629], [-2.518, 6.231, 0.629], [-6.294, 5.341, 0.629], [-7.553, 2.67, 0.629], [-6.294, 1.78, 0.629], [-7.553, 6.231, 0.629], [-2.518, 0.0, 1.888], [-3.777, 4.451, 1.888], [-2.518, 3.561, 1.888], [-3.777, 0.89, 1.888], [0.0, 0.0, 1.888], [-1.259, 4.451, 1.888], [0.0, 3.561, 1.888], [-1.259, 0.89, 1.888], [-5.036, 0.0, 1.888], [-6.294, 4.451, 1.888], [-5.036, 3.561, 1.888], [-6.294, 0.89, 1.888], [-1.259, 1.78, 3.147], [-2.518, 6.231, 3.147], [-1.259, 5.341, 3.147], [-2.518, 2.67, 3.147], [-6.294, 1.78, 3.147], [-7.553, 6.231, 3.147], [-6.294, 5.341, 3.147], [-7.553, 2.67, 3.147], [-3.777, 1.78, 3.147], [-5.036, 6.231, 3.147], [-3.777, 5.341, 3.147], [-5.036, 2.67, 3.147], [-7.552, 3.56, 4.403], [-5.032, 0.001, 4.401], [-0.005, -0.001, 4.403], [-3.778, 4.451, 4.411], [-6.296, 0.885, 4.404], [-1.262, 4.444, 4.406], [-6.291, 4.447, 4.405], [-1.262, 0.89, 4.41], [-3.771, 0.888, 4.409], [-2.522, 3.558, 4.412], [-5.032, 3.555, 4.405], [-2.516, 7.117, 4.414], [-0.001, 6.23, 5.656], [-0.001, 2.671, 5.656], [-5.037, 6.23, 5.652], [-5.035, 2.667, 5.66], [-6.295, 5.342, 5.663], [-3.773, 5.344, 5.674], [-6.296, 1.782, 5.661], [-1.258, 5.335, 5.671], [-2.512, 6.223, 5.677], [-3.773, 1.779, 5.674], [-2.517, 2.665, 5.675], [-1.26, 1.779, 5.677], [-7.553, 0.009, 6.911], [-5.035, 0.007, 6.91], [-0.002, 3.57, 6.912], [-5.032, 3.57, 6.913], [-6.294, 4.437, 6.93], [-6.293, 0.878, 6.929], [-3.775, 4.432, 6.944], [-1.261, 4.43, 6.945], [-2.52, 7.117, 6.956], [-2.519, 3.554, 6.957], [-1.26, 0.868, 6.947], [-3.778, 0.87, 6.946], [-5.044, 6.211, 8.104], [-7.545, 6.211, 8.105], [-7.545, 2.65, 8.105], [-5.044, 2.65, 8.105], [-1.24, 5.348, 8.182], [-3.795, 5.349, 8.181], [-6.294, 5.398, 8.129], [-1.241, 1.788, 8.182], [-3.795, 1.788, 8.182], [-6.295, 1.837, 8.13], [-2.517, 6.181, 8.2], [-2.518, 2.62, 8.201], [-6.295, 4.906, 10.061], [-6.296, 1.345, 10.058], [-4.106, 6.762, 9.996], [-0.931, 6.76, 9.996], [-0.931, 3.202, 9.996], [-4.106, 3.201, 9.996], [-2.518, 1.411, 11.103], [-2.519, 4.972, 11.103], [-6.296, 6.71, 11.797], [-6.296, 3.148, 11.797], [-2.519, 6.744, 12.621], [-2.519, 3.183, 12.622], [-0.505, 1.389, 13.033], [-0.504, 4.949, 13.032], [-4.532, 1.389, 13.032], [-4.533, 4.949, 13.032], [-2.519, 1.382, 15.102], [-6.296, 1.377, 15.137], [-2.519, 4.942, 15.101], [-6.296, 4.937, 15.137], [-0.592, 3.16, 15.148], [-4.446, 3.16, 15.148], [-0.592, 6.721, 15.148], [-4.446, 6.721, 15.148], [-2.519, 3.157, 17.222], [-6.295, 3.156, 17.304], [-2.519, 6.718, 17.222], [-6.295, 6.716, 17.304], [-0.639, 1.374, 17.988], [-4.399, 1.374, 17.988], [-0.639, 4.935, 17.988], [-4.399, 4.934, 17.988], [-0.622, 3.153, 19.567], [-4.416, 3.153, 19.567], [-0.622, 6.714, 19.567], [-4.416, 6.714, 19.567], [-6.296, 1.372, 20.332], [-2.519, 1.371, 20.251], [-6.296, 4.932, 20.332], [-2.519, 4.932, 20.25], [-0.67, 1.375, 22.406], [-4.369, 1.375, 22.406], [-0.67, 4.936, 22.406], [-4.369, 4.936, 22.406], [-6.296, 3.154, 22.453], [-2.519, 3.15, 22.416], [-6.296, 6.715, 22.453], [-2.519, 6.711, 22.416]]}}, {"contact_face": "(110)", "contact_strains_percent": [0.5, -2.2], "area_angstrom2": 53.8, "formula": "C168Hf16Si28", "electron_barrier_eV": 4.32, "hole_barrier_eV": 0.98, "interface_energy_J_per_m2": 3.59, "k_mesh": [4, 4, 1], "largest_force_eV_per_angstrom": 0.28, "relaxation_settled": true, "thickest_mixed_layer_angstrom": 0.0, "contact_atoms": 44, "contact_atoms_over_3.6_angstrom_from_the_semiconductors": 28, "structure_from_the_learned_potential": {"lattice_angstrom": [[0.0, 7.121, 0.0], [-7.553, 0.0, 0.0], [-1.287, -3.563, 31.355]], "species": ["Si", "Si", "Si", "Si", "Si", "Si", "Hf", "Hf", "Hf", "Hf", "Si", "Si", "C", "C", "C", "C", "C", "C", "C", "C", "C", "C", "C", "C", "C", "C", "C", "C", "C", "C", "C", "C", "C", "C", "C", "C", "C", "C", "C", "C", "C", "C", "C", "C", "C", "C", "C", "C", "C", "C", "C", "C", "C", "C", "C", "C", "C", "C", "C", "C", "C", "C", "C", "C", "C", "C", "C", "C", "C", "C", "C", "C", "C", "C", "C", "C", "C", "C", "C", "C", "C", "C", "C", "C", "C", "C", "C", "C", "C", "C", "C", "C", "C", "C", "C", "C", "C", "C", "C", "C", "C", "C", "C", "C", "C", "C", "C", "C", "C", "C", "C", "C", "C", "C", "C", "C", "C", "C", "C", "C", "C", "C", "C", "C", "C", "C", "C", "C", "C", "C", "C", "C", "C", "C", "C", "C", "C", "C", "C", "C", "C", "C", "C", "C", "C", "C", "C", "C", "C", "C", "C", "C", "C", "C", "C", "C", "C", "C", "C", "C", "C", "C", "C", "C", "C", "C", "C", "C", "C", "C", "C", "C", "C", "C", "C", "C", "C", "C", "C", "C", "Si", "Si", "Hf", "Hf", "Hf", "Hf", "Si", "Si", "Si", "Si", "Si", "Si", "Si", "Si", "Hf", "Hf", "Hf", "Hf", "Si", "Si", "Si", "Si", "Si", "Si", "Si", "Si", "Hf", "Hf", "Hf", "Hf", "Si", "Si"], "cartesian_positions_angstrom": [[-0.724, 2.16, -13.426], [-0.724, 5.72, -13.426], [-6.67, 3.998, -13.291], [-6.67, 0.438, -13.292], [-3.441, 5.717, -12.523], [-3.441, 2.156, -12.524], [-6.077, 2.296, -11.445], [-6.077, 5.857, -11.445], [-1.361, 3.643, -11.278], [-1.362, 0.082, -11.279], [-4.008, 0.422, -10.798], [-4.007, 3.98, -10.798], [-1.277, 5.354, -9.543], [-1.275, 1.789, -9.54], [0.004, 2.65, -9.503], [0.003, 6.215, -9.501], [-2.537, 2.642, -9.426], [-2.546, 6.2, -9.429], [-6.285, 1.808, -9.39], [-6.285, 5.377, -9.391], [-3.782, 1.751, -9.37], [-5.004, 6.206, -9.371], [-3.788, 5.308, -9.373], [-5.005, 2.641, -9.372], [-7.554, 0.011, -8.222], [-0.004, 3.575, -8.231], [-1.267, 4.44, -8.223], [-1.257, 0.881, -8.214], [-6.288, 4.444, -8.201], [-6.294, 0.883, -8.194], [-2.507, 7.113, -8.18], [-2.521, 3.555, -8.179], [-5.021, 3.567, -8.16], [-5.029, 0.01, -8.158], [-3.764, 0.87, -8.135], [-3.767, 4.442, -8.13], [0.001, 6.23, -6.939], [-0.002, 2.668, -6.954], [-1.255, 1.777, -6.941], [-1.254, 5.335, -6.95], [-6.296, 5.333, -6.922], [-2.512, 6.222, -6.917], [-2.509, 2.668, -6.916], [-6.292, 1.781, -6.919], [-5.032, 2.672, -6.906], [-5.04, 6.228, -6.906], [-3.773, 5.335, -6.893], [-3.768, 1.777, -6.904], [0.001, 7.124, -5.673], [-7.549, 3.546, -5.675], [-1.261, 0.881, -5.672], [-6.299, 4.446, -5.661], [-2.519, 7.12, -5.662], [-1.244, 4.448, -5.674], [-2.504, 3.564, -5.658], [-5.035, 3.562, -5.652], [-5.039, 0.001, -5.654], [-6.298, 0.892, -5.659], [-3.772, 4.445, -5.646], [-3.779, 0.887, -5.654], [-1.249, 1.78, -4.413], [-6.298, 5.344, -4.402], [0.003, 2.67, -4.401], [-1.259, 5.34, -4.41], [-7.558, 6.233, -4.408], [-2.514, 6.231, -4.406], [-2.508, 2.666, -4.402], [-3.772, 1.783, -4.405], [-3.778, 5.347, -4.399], [-5.041, 6.236, -4.398], [-6.294, 1.782, -4.398], [-5.037, 2.67, -4.401], [0.0, 0.0, -3.147], [-1.259, 4.451, -3.147], [0.0, 3.561, -3.147], [-1.259, 0.89, -3.147], [-5.036, 0.0, -3.147], [-6.294, 4.451, -3.147], [-5.036, 3.561, -3.147], [-6.294, 0.89, -3.147], [-2.518, 0.0, -3.147], [-3.777, 4.451, -3.147], [-2.518, 3.561, -3.147], [-3.777, 0.89, -3.147], [-6.294, 1.78, -1.888], [0.0, 6.231, -1.888], [-6.294, 5.341, -1.888], [0.0, 2.67, -1.888], [-3.777, 1.78, -1.888], [-5.036, 6.231, -1.888], [-3.777, 5.341, -1.888], [-5.036, 2.67, -1.888], [-1.259, 1.78, -1.888], [-2.518, 6.231, -1.888], [-1.259, 5.341, -1.888], [-2.518, 2.67, -1.888], [-5.036, 3.561, -0.629], [-6.294, 0.89, -0.629], [-5.036, 0.0, -0.629], [-6.294, 4.451, -0.629], [-2.518, 3.561, -0.629], [-3.777, 0.89, -0.629], [-2.518, 0.0, -0.629], [-3.777, 4.451, -0.629], [0.0, 3.561, -0.629], [-1.259, 0.89, -0.629], [0.0, 0.0, -0.629], [-1.259, 4.451, -0.629], [-3.777, 5.341, 0.629], [-5.036, 2.67, 0.629], [-3.777, 1.78, 0.629], [-5.036, 6.231, 0.629], [-1.259, 5.341, 0.629], [-2.518, 2.67, 0.629], [-1.259, 1.78, 0.629], [-2.518, 6.231, 0.629], [-6.294, 5.341, 0.629], [-7.553, 2.67, 0.629], [-6.294, 1.78, 0.629], [-7.553, 6.231, 0.629], [-2.518, 0.0, 1.888], [-3.777, 4.451, 1.888], [-2.518, 3.561, 1.888], [-3.777, 0.89, 1.888], [0.0, 0.0, 1.888], [-1.259, 4.451, 1.888], [0.0, 3.561, 1.888], [-1.259, 0.89, 1.888], [-5.036, 0.0, 1.888], [-6.294, 4.451, 1.888], [-5.036, 3.561, 1.888], [-6.294, 0.89, 1.888], [-1.259, 1.78, 3.147], [-2.518, 6.231, 3.147], [-1.259, 5.341, 3.147], [-2.518, 2.67, 3.147], [-6.294, 1.78, 3.147], [-7.553, 6.231, 3.147], [-6.294, 5.341, 3.147], [-7.553, 2.67, 3.147], [-3.777, 1.78, 3.147], [-5.036, 6.231, 3.147], [-3.777, 5.341, 3.147], [-5.036, 2.67, 3.147], [-2.516, 3.565, 4.388], [-2.522, -0.005, 4.39], [-1.248, 4.449, 4.4], [-7.546, 3.556, 4.408], [-1.258, 0.888, 4.39], [-3.779, 0.887, 4.398], [-7.544, 0.0, 4.404], [-3.784, 4.447, 4.402], [-5.032, 3.553, 4.424], [-5.036, -0.005, 4.418], [-6.283, 4.452, 4.425], [-6.287, 0.898, 4.429], [-2.524, 6.22, 5.626], [-2.527, 2.662, 5.626], [-1.262, 5.36, 5.65], [-1.267, 1.796, 5.645], [-3.776, 1.779, 5.665], [-3.773, 5.335, 5.669], [-7.544, 2.655, 5.684], [-7.547, 6.23, 5.688], [-5.032, 2.662, 5.708], [-5.027, 6.22, 5.699], [-6.286, 5.356, 5.716], [-6.284, 1.79, 5.721], [-1.285, 0.874, 6.863], [-1.283, 4.426, 6.859], [-2.496, 7.089, 6.869], [-2.505, 3.532, 6.866], [-0.001, 3.596, 6.873], [-0.005, 0.041, 6.879], [-3.74, 0.864, 6.916], [-3.75, 4.424, 6.919], [-6.29, 0.873, 6.994], [-6.286, 4.43, 6.987], [-5.011, 0.014, 7.025], [-5.01, 3.57, 7.034], [-2.275, 5.76, 8.288], [-2.276, 2.204, 8.289], [-4.931, 5.433, 8.771], [-4.93, 1.87, 8.773], [-0.219, 0.504, 8.938], [-0.216, 4.064, 8.933], [-2.855, 3.94, 10.009], [-2.856, 0.378, 10.01], [-7.191, 5.774, 10.778], [-7.191, 2.215, 10.778], [-5.582, 3.938, 10.911], [-5.583, 0.377, 10.912], [-3.174, 5.744, 11.744], [-3.174, 2.184, 11.744], [-1.097, 0.419, 12.241], [-1.097, 3.98, 12.241], [-5.612, 5.749, 13.019], [-5.612, 2.188, 13.019], [-3.559, 0.41, 13.555], [-3.559, 3.97, 13.554], [-0.781, 5.752, 14.227], [-0.781, 2.192, 14.227], [-6.808, 0.412, 14.616], [-6.808, 3.973, 14.616], [-4.034, 5.749, 15.289], [-4.034, 2.188, 15.289], [-1.98, 0.407, 15.82], [-1.98, 3.967, 15.82], [-6.491, 5.76, 16.603], [-6.491, 2.2, 16.603], [-4.415, 0.403, 17.098], [-4.415, 3.964, 17.098]]}, "structure_relaxed_in_r2scan": {"lattice_angstrom": [[0.0, 7.121, 0.0], [-7.553, 0.0, 0.0], [-1.349, -3.557, 31.353]], "species": ["Si", "Si", "Si", "Si", "Si", "Si", "Hf", "Hf", "Hf", "Hf", "Si", "Si", "C", "C", "C", "C", "C", "C", "C", "C", "C", "C", "C", "C", "C", "C", "C", "C", "C", "C", "C", "C", "C", "C", "C", "C", "C", "C", "C", "C", "C", "C", "C", "C", "C", "C", "C", "C", "C", "C", "C", "C", "C", "C", "C", "C", "C", "C", "C", "C", "C", "C", "C", "C", "C", "C", "C", "C", "C", "C", "C", "C", "C", "C", "C", "C", "C", "C", "C", "C", "C", "C", "C", "C", "C", "C", "C", "C", "C", "C", "C", "C", "C", "C", "C", "C", "C", "C", "C", "C", "C", "C", "C", "C", "C", "C", "C", "C", "C", "C", "C", "C", "C", "C", "C", "C", "C", "C", "C", "C", "C", "C", "C", "C", "C", "C", "C", "C", "C", "C", "C", "C", "C", "C", "C", "C", "C", "C", "C", "C", "C", "C", "C", "C", "C", "C", "C", "C", "C", "C", "C", "C", "C", "C", "C", "C", "C", "C", "C", "C", "C", "C", "C", "C", "C", "C", "C", "C", "C", "C", "C", "C", "C", "C", "C", "C", "C", "C", "C", "C", "Si", "Si", "Hf", "Hf", "Hf", "Hf", "Si", "Si", "Si", "Si", "Si", "Si", "Si", "Si", "Hf", "Hf", "Hf", "Hf", "Si", "Si", "Si", "Si", "Si", "Si", "Si", "Si", "Hf", "Hf", "Hf", "Hf", "Si", "Si"], "cartesian_positions_angstrom": [[-0.558, 2.162, -13.467], [-0.558, 5.723, -13.467], [-6.517, 3.998, -13.312], [-6.517, 0.438, -13.312], [-3.474, 5.693, -12.497], [-3.474, 2.132, -12.497], [-6.071, 2.287, -11.451], [-6.072, 5.847, -11.451], [-1.375, 3.604, -11.324], [-1.375, 0.043, -11.324], [-4.061, 0.39, -10.736], [-4.061, 3.951, -10.736], [-1.273, 5.367, -9.533], [-1.275, 1.807, -9.532], [-0.003, 2.654, -9.492], [-0.003, 6.216, -9.492], [-2.555, 2.635, -9.42], [-2.553, 6.195, -9.419], [-6.281, 1.824, -9.385], [-6.282, 5.384, -9.385], [-3.783, 1.741, -9.357], [-4.996, 6.21, -9.369], [-3.782, 5.302, -9.357], [-4.996, 2.651, -9.369], [-7.555, 0.015, -8.242], [-0.006, 3.578, -8.244], [-1.271, 4.444, -8.224], [-1.268, 0.88, -8.228], [-6.294, 4.446, -8.203], [-6.292, 0.886, -8.203], [-2.522, 7.118, -8.182], [-2.522, 3.555, -8.181], [-5.03, 3.571, -8.153], [-5.028, 0.011, -8.156], [-3.772, 0.877, -8.121], [-3.772, 4.436, -8.124], [-0.002, 6.232, -6.951], [-0.006, 2.673, -6.953], [-1.263, 1.783, -6.953], [-1.26, 5.344, -6.947], [-6.299, 5.34, -6.926], [-2.514, 6.228, -6.917], [-2.514, 2.671, -6.913], [-6.302, 1.783, -6.928], [-5.039, 2.665, -6.907], [-5.041, 6.229, -6.909], [-3.774, 5.343, -6.901], [-3.77, 1.781, -6.895], [-0.007, 7.122, -5.679], [-7.556, 3.561, -5.681], [-1.258, 0.894, -5.677], [-6.299, 4.449, -5.667], [-2.511, 7.121, -5.662], [-1.254, 4.454, -5.671], [-2.511, 3.565, -5.659], [-5.039, 3.56, -5.656], [-5.04, 0.002, -5.658], [-6.302, 0.888, -5.67], [-3.776, 4.448, -5.658], [-3.774, 0.887, -5.651], [-1.255, 1.782, -4.41], [-6.294, 5.34, -4.407], [0.002, 2.672, -4.412], [-1.259, 5.347, -4.408], [-7.551, 6.232, -4.412], [-2.522, 6.23, -4.404], [-2.515, 2.669, -4.404], [-3.776, 1.779, -4.401], [-3.779, 5.334, -4.404], [-5.036, 6.232, -4.404], [-6.297, 1.778, -4.409], [-5.038, 2.668, -4.402], [0.0, 0.0, -3.147], [-1.259, 4.451, -3.147], [0.0, 3.561, -3.147], [-1.259, 0.89, -3.147], [-5.036, 0.0, -3.147], [-6.294, 4.451, -3.147], [-5.036, 3.561, -3.147], [-6.294, 0.89, -3.147], [-2.518, 0.0, -3.147], [-3.777, 4.451, -3.147], [-2.518, 3.561, -3.147], [-3.777, 0.89, -3.147], [-6.294, 1.78, -1.888], [0.0, 6.231, -1.888], [-6.294, 5.341, -1.888], [0.0, 2.67, -1.888], [-3.777, 1.78, -1.888], [-5.036, 6.231, -1.888], [-3.777, 5.341, -1.888], [-5.036, 2.67, -1.888], [-1.259, 1.78, -1.888], [-2.518, 6.231, -1.888], [-1.259, 5.341, -1.888], [-2.518, 2.67, -1.888], [-5.036, 3.561, -0.629], [-6.294, 0.89, -0.629], [-5.036, 0.0, -0.629], [-6.294, 4.451, -0.629], [-2.518, 3.561, -0.629], [-3.777, 0.89, -0.629], [-2.518, 0.0, -0.629], [-3.777, 4.451, -0.629], [0.0, 3.561, -0.629], [-1.259, 0.89, -0.629], [0.0, 0.0, -0.629], [-1.259, 4.451, -0.629], [-3.777, 5.341, 0.629], [-5.036, 2.67, 0.629], [-3.777, 1.78, 0.629], [-5.036, 6.231, 0.629], [-1.259, 5.341, 0.629], [-2.518, 2.67, 0.629], [-1.259, 1.78, 0.629], [-2.518, 6.231, 0.629], [-6.294, 5.341, 0.629], [-7.553, 2.67, 0.629], [-6.294, 1.78, 0.629], [-7.553, 6.231, 0.629], [-2.518, 0.0, 1.888], [-3.777, 4.451, 1.888], [-2.518, 3.561, 1.888], [-3.777, 0.89, 1.888], [0.0, 0.0, 1.888], [-1.259, 4.451, 1.888], [0.0, 3.561, 1.888], [-1.259, 0.89, 1.888], [-5.036, 0.0, 1.888], [-6.294, 4.451, 1.888], [-5.036, 3.561, 1.888], [-6.294, 0.89, 1.888], [-1.259, 1.78, 3.147], [-2.518, 6.231, 3.147], [-1.259, 5.341, 3.147], [-2.518, 2.67, 3.147], [-6.294, 1.78, 3.147], [-7.553, 6.231, 3.147], [-6.294, 5.341, 3.147], [-7.553, 2.67, 3.147], [-3.777, 1.78, 3.147], [-5.036, 6.231, 3.147], [-3.777, 5.341, 3.147], [-5.036, 2.67, 3.147], [-2.523, 3.562, 4.385], [-2.523, 0.001, 4.384], [-1.256, 4.446, 4.394], [-7.548, 3.562, 4.408], [-1.256, 0.886, 4.394], [-3.782, 0.887, 4.401], [-7.547, 0.001, 4.408], [-3.783, 4.447, 4.402], [-5.035, 3.561, 4.427], [-5.035, 0.001, 4.426], [-6.29, 4.453, 4.427], [-6.291, 0.894, 4.428], [-2.524, 6.222, 5.611], [-2.525, 2.66, 5.611], [-1.266, 5.354, 5.637], [-1.266, 1.795, 5.637], [-3.774, 1.778, 5.664], [-3.774, 5.341, 5.663], [-7.555, 2.669, 5.685], [-7.556, 6.23, 5.686], [-5.026, 2.664, 5.707], [-5.028, 6.224, 5.706], [-6.292, 5.359, 5.72], [-6.291, 1.799, 5.721], [-1.298, 0.875, 6.852], [-1.298, 4.434, 6.852], [-2.511, 7.088, 6.844], [-2.513, 3.528, 6.843], [-0.012, 3.608, 6.866], [-0.012, 0.048, 6.866], [-3.742, 0.857, 6.903], [-3.743, 4.419, 6.902], [-6.291, 0.878, 6.972], [-6.292, 4.44, 6.971], [-5.022, 0.03, 7.012], [-5.022, 3.59, 7.012], [-2.233, 5.736, 8.223], [-2.233, 2.176, 8.222], [-4.92, 5.396, 8.809], [-4.92, 1.836, 8.811], [-0.223, 0.512, 8.932], [-0.223, 4.072, 8.931], [-2.821, 3.918, 9.978], [-2.821, 0.358, 9.979], [-7.332, 5.783, 10.792], [-7.332, 2.222, 10.793], [-5.738, 3.947, 10.947], [-5.738, 0.386, 10.947], [-3.223, 5.724, 11.713], [-3.223, 2.164, 11.713], [-1.158, 0.423, 12.268], [-1.158, 3.983, 12.268], [-5.65, 5.758, 13.009], [-5.65, 2.197, 13.009], [-3.596, 0.41, 13.536], [-3.596, 3.971, 13.536], [-0.802, 5.761, 14.234], [-0.802, 2.2, 14.234], [-6.838, 0.42, 14.6], [-6.838, 3.98, 14.6], [-4.046, 5.751, 15.298], [-4.046, 2.191, 15.298], [-1.992, 0.417, 15.823], [-1.992, 3.977, 15.823], [-6.484, 5.763, 16.567], [-6.484, 2.202, 16.567], [-4.419, 0.382, 17.122], [-4.419, 3.943, 17.122]]}}, {"contact_face": "(010)", "contact_strains_percent": [3.7, -2.6], "area_angstrom2": 53.8, "formula": "C156Hf24Si40", "electron_barrier_eV": 4.54, "hole_barrier_eV": 0.75, "interface_energy_J_per_m2": 3.64, "k_mesh": [4, 4, 1], "largest_force_eV_per_angstrom": 0.177, "relaxation_settled": true, "thickest_mixed_layer_angstrom": 0.0, "contact_atoms": 64, "contact_atoms_over_3.6_angstrom_from_the_semiconductors": 48, "structure_from_the_learned_potential": {"lattice_angstrom": [[0.0, 7.121, 0.0], [-7.553, 0.0, 0.0], [-1.88, -2.39, 36.354]], "species": ["Hf", "Hf", "Hf", "Hf", "Si", "Si", "Si", "Si", "Si", "Si", "Si", "Si", "Hf", "Hf", "Hf", "Hf", "C", "C", "C", "C", "C", "C", "C", "C", "C", "C", "C", "C", "C", "C", "C", "C", "C", "C", "C", "C", "C", "C", "C", "C", "C", "C", "C", "C", "C", "C", "C", "C", "C", "C", "C", "C", "C", "C", "C", "C", "C", "C", "C", "C", "C", "C", "C", "C", "C", "C", "C", "C", "C", "C", "C", "C", "C", "C", "C", "C", "C", "C", "C", "C", "C", "C", "C", "C", "C", "C", "C", "C", "C", "C", "C", "C", "C", "C", "C", "C", "C", "C", "C", "C", "C", "C", "C", "C", "C", "C", "C", "C", "C", "C", "C", "C", "C", "C", "C", "C", "C", "C", "C", "C", "C", "C", "C", "C", "C", "C", "C", "C", "C", "C", "C", "C", "C", "C", "C", "C", "C", "C", "C", "C", "C", "C", "C", "C", "C", "C", "C", "C", "C", "C", "C", "C", "C", "C", "C", "C", "C", "C", "C", "C", "C", "C", "C", "C", "C", "C", "C", "C", "C", "C", "C", "C", "Hf", "Hf", "Hf", "Hf", "Si", "Si", "Si", "Si", "Si", "Si", "Si", "Si", "Hf", "Hf", "Hf", "Hf", "Si", "Si", "Si", "Si", "Si", "Si", "Si", "Si", "Hf", "Hf", "Hf", "Hf", "Si", "Si", "Si", "Si", "Si", "Si", "Si", "Si", "Hf", "Hf", "Hf", "Hf", "Si", "Si", "Si", "Si", "Si", "Si", "Si", "Si"], "cartesian_positions_angstrom": [[-5.037, 3.406, -11.878], [-5.037, 6.967, -11.878], [-1.26, 3.41, -11.757], [-1.26, 6.97, -11.756], [-6.998, 1.631, -10.976], [-3.076, 1.632, -10.977], [-6.999, 5.191, -10.974], [-3.076, 5.192, -10.976], [-5.036, 1.613, -9.784], [-5.036, 5.173, -9.783], [-1.26, 1.577, -9.224], [-1.26, 5.136, -9.223], [-6.64, 6.96, -8.689], [-6.64, 3.398, -8.688], [-3.435, 3.399, -8.686], [-3.435, 6.96, -8.687], [-6.32, 5.328, -6.972], [-6.32, 1.766, -6.967], [-3.756, 5.331, -6.968], [-3.757, 1.766, -6.97], [-5.038, 2.627, -6.962], [-5.039, 6.187, -6.959], [-7.564, 6.192, -6.864], [-2.511, 2.632, -6.859], [-2.51, 6.194, -6.864], [-0.009, 2.634, -6.859], [-1.262, 5.419, -6.848], [-1.258, 1.858, -6.846], [-5.036, 3.55, -5.692], [-1.259, 4.43, -5.686], [-6.287, 4.436, -5.691], [-5.038, 7.11, -5.688], [-6.29, 0.871, -5.689], [-3.781, 0.869, -5.691], [-3.782, 4.435, -5.688], [-1.256, 0.865, -5.684], [0.006, 0.003, -5.653], [0.004, 3.571, -5.651], [-2.521, 3.569, -5.65], [-2.518, 0.003, -5.652], [-5.039, 2.666, -4.412], [-6.291, 5.34, -4.415], [-5.037, 6.227, -4.409], [-3.78, 5.341, -4.413], [-3.779, 1.778, -4.416], [-6.296, 1.779, -4.417], [-7.552, 6.231, -4.397], [-0.001, 2.675, -4.399], [-1.26, 5.347, -4.403], [-2.519, 2.671, -4.397], [-1.258, 1.784, -4.403], [-2.521, 6.232, -4.395], [0.0, 0.0, -3.147], [-1.259, 4.451, -3.147], [0.0, 3.561, -3.147], [-1.259, 0.89, -3.147], [-5.036, 0.0, -3.147], [-6.294, 4.451, -3.147], [-5.036, 3.561, -3.147], [-6.294, 0.89, -3.147], [-2.518, 0.0, -3.147], [-3.777, 4.451, -3.147], [-2.518, 3.561, -3.147], [-3.777, 0.89, -3.147], [-6.294, 1.78, -1.888], [0.0, 6.231, -1.888], [-6.294, 5.341, -1.888], [0.0, 2.67, -1.888], [-3.777, 1.78, -1.888], [-5.036, 6.231, -1.888], [-3.777, 5.341, -1.888], [-5.036, 2.67, -1.888], [-1.259, 1.78, -1.888], [-2.518, 6.231, -1.888], [-1.259, 5.341, -1.888], [-2.518, 2.67, -1.888], [-5.036, 3.561, -0.629], [-6.294, 0.89, -0.629], [-5.036, 0.0, -0.629], [-6.294, 4.451, -0.629], [-2.518, 3.561, -0.629], [-3.777, 0.89, -0.629], [-2.518, 0.0, -0.629], [-3.777, 4.451, -0.629], [0.0, 3.561, -0.629], [-1.259, 0.89, -0.629], [0.0, 0.0, -0.629], [-1.259, 4.451, -0.629], [-3.777, 5.341, 0.629], [-5.036, 2.67, 0.629], [-3.777, 1.78, 0.629], [-5.036, 6.231, 0.629], [-1.259, 5.341, 0.629], [-2.518, 2.67, 0.629], [-1.259, 1.78, 0.629], [-2.518, 6.231, 0.629], [-6.294, 5.341, 0.629], [-7.553, 2.67, 0.629], [-6.294, 1.78, 0.629], [-7.553, 6.231, 0.629], [-2.518, 0.0, 1.888], [-3.777, 4.451, 1.888], [-2.518, 3.561, 1.888], [-3.777, 0.89, 1.888], [0.0, 0.0, 1.888], [-1.259, 4.451, 1.888], [0.0, 3.561, 1.888], [-1.259, 0.89, 1.888], [-5.036, 0.0, 1.888], [-6.294, 4.451, 1.888], [-5.036, 3.561, 1.888], [-6.294, 0.89, 1.888], [-1.259, 1.78, 3.147], [-2.518, 6.231, 3.147], [-1.259, 5.341, 3.147], [-2.518, 2.67, 3.147], [-6.294, 1.78, 3.147], [-7.553, 6.231, 3.147], [-6.294, 5.341, 3.147], [-7.553, 2.67, 3.147], [-3.777, 1.78, 3.147], [-5.036, 6.231, 3.147], [-3.777, 5.341, 3.147], [-5.036, 2.67, 3.147], [-3.772, 4.453, 4.402], [-6.297, 0.903, 4.409], [-5.044, 0.005, 4.402], [-3.783, 0.892, 4.402], [-6.3, 4.451, 4.402], [-2.517, 0.01, 4.403], [-7.559, 3.562, 4.406], [-2.512, 3.565, 4.409], [-7.548, 0.002, 4.407], [-5.036, 3.568, 4.4], [-1.259, 4.461, 4.415], [-1.253, 0.891, 4.409], [-3.776, 5.34, 5.657], [-6.297, 1.789, 5.665], [-3.774, 1.778, 5.66], [-6.294, 5.347, 5.651], [-5.032, 6.233, 5.66], [-1.268, 5.349, 5.683], [-5.032, 2.669, 5.654], [-0.01, 2.674, 5.672], [-2.522, 6.241, 5.668], [-2.52, 2.68, 5.678], [-1.268, 1.785, 5.674], [-7.56, 6.232, 5.673], [-3.776, 0.879, 6.912], [-3.783, 4.441, 6.91], [-6.296, 4.449, 6.906], [-6.302, 0.882, 6.913], [-5.04, 0.022, 6.946], [-1.251, 4.453, 6.955], [-5.042, 3.579, 6.942], [-2.511, 0.016, 6.951], [0.003, 3.574, 6.951], [-2.515, 3.585, 6.954], [-0.01, 0.015, 6.95], [-1.26, 0.898, 6.952], [-5.033, 2.59, 8.103], [-5.035, 6.15, 8.102], [-3.782, 1.816, 8.12], [-3.785, 5.377, 8.12], [-6.287, 5.379, 8.12], [-6.286, 1.821, 8.12], [-1.258, 5.378, 8.221], [-1.26, 1.816, 8.221], [-2.539, 6.239, 8.231], [-2.539, 2.68, 8.229], [-7.534, 2.678, 8.231], [-7.532, 6.24, 8.23], [-7.204, 1.023, 9.946], [-2.866, 1.025, 9.947], [-7.204, 4.584, 9.946], [-2.867, 4.586, 9.946], [-5.036, 6.4, 10.505], [-5.036, 2.84, 10.505], [-1.259, 6.37, 11.039], [-1.259, 2.81, 11.04], [-6.852, 6.359, 12.242], [-6.851, 2.798, 12.241], [-3.217, 6.359, 12.246], [-3.217, 2.799, 12.246], [-5.034, 4.578, 13.026], [-5.034, 1.018, 13.025], [-1.255, 4.581, 13.139], [-1.255, 1.02, 13.139], [-6.909, 1.019, 15.159], [-6.909, 4.579, 15.159], [-3.16, 1.018, 15.158], [-3.16, 4.579, 15.158], [-1.255, 2.801, 15.213], [-1.255, 6.362, 15.213], [-5.033, 2.8, 15.171], [-5.033, 6.36, 15.171], [-6.91, 2.798, 17.28], [-6.91, 6.358, 17.279], [-3.155, 2.798, 17.275], [-3.155, 6.358, 17.275], [-1.254, 1.018, 18.044], [-1.254, 4.578, 18.044], [-5.033, 1.017, 18.056], [-5.033, 4.578, 18.056], [-6.919, 1.019, 19.574], [-6.919, 4.58, 19.574], [-3.14, 1.019, 19.56], [-3.14, 4.58, 19.56], [-1.264, 6.36, 20.339], [-1.264, 2.799, 20.339], [-5.018, 6.36, 20.343], [-5.018, 2.799, 20.343], [-6.92, 6.359, 22.404], [-6.92, 2.798, 22.404], [-3.142, 6.362, 22.447], [-3.142, 2.801, 22.447], [-1.266, 1.021, 22.457], [-1.266, 4.582, 22.457], [-5.015, 1.021, 22.458], [-5.015, 4.582, 22.458]]}, "structure_relaxed_in_r2scan": {"lattice_angstrom": [[0.0, 7.121, 0.0], [-7.553, 0.0, 0.0], [-1.888, -2.219, 36.659]], "species": ["Hf", "Hf", "Hf", "Hf", "Si", "Si", "Si", "Si", "Si", "Si", "Si", "Si", "Hf", "Hf", "Hf", "Hf", "C", "C", "C", "C", "C", "C", "C", "C", "C", "C", "C", "C", "C", "C", "C", "C", "C", "C", "C", "C", "C", "C", "C", "C", "C", "C", "C", "C", "C", "C", "C", "C", "C", "C", "C", "C", "C", "C", "C", "C", "C", "C", "C", "C", "C", "C", "C", "C", "C", "C", "C", "C", "C", "C", "C", "C", "C", "C", "C", "C", "C", "C", "C", "C", "C", "C", "C", "C", "C", "C", "C", "C", "C", "C", "C", "C", "C", "C", "C", "C", "C", "C", "C", "C", "C", "C", "C", "C", "C", "C", "C", "C", "C", "C", "C", "C", "C", "C", "C", "C", "C", "C", "C", "C", "C", "C", "C", "C", "C", "C", "C", "C", "C", "C", "C", "C", "C", "C", "C", "C", "C", "C", "C", "C", "C", "C", "C", "C", "C", "C", "C", "C", "C", "C", "C", "C", "C", "C", "C", "C", "C", "C", "C", "C", "C", "C", "C", "C", "C", "C", "C", "C", "C", "C", "C", "C", "Hf", "Hf", "Hf", "Hf", "Si", "Si", "Si", "Si", "Si", "Si", "Si", "Si", "Hf", "Hf", "Hf", "Hf", "Si", "Si", "Si", "Si", "Si", "Si", "Si", "Si", "Hf", "Hf", "Hf", "Hf", "Si", "Si", "Si", "Si", "Si", "Si", "Si", "Si", "Hf", "Hf", "Hf", "Hf", "Si", "Si", "Si", "Si", "Si", "Si", "Si", "Si"], "cartesian_positions_angstrom": [[-5.035, 3.289, -11.972], [-5.035, 6.847, -11.972], [-1.259, 3.286, -11.974], [-1.259, 6.846, -11.973], [-7.091, 1.507, -10.948], [-2.978, 1.507, -10.945], [-7.092, 5.068, -10.943], [-2.977, 5.068, -10.941], [-5.035, 1.493, -9.893], [-5.035, 5.055, -9.888], [-1.259, 1.409, -8.781], [-1.259, 4.958, -8.771], [-6.615, 6.826, -8.725], [-6.613, 3.262, -8.727], [-3.457, 3.262, -8.727], [-3.456, 6.826, -8.725], [-6.311, 5.348, -6.941], [-6.312, 1.787, -6.943], [-3.759, 5.349, -6.942], [-3.759, 1.787, -6.943], [-5.036, 2.631, -6.952], [-5.035, 6.192, -6.952], [-7.569, 6.201, -6.837], [-2.501, 2.641, -6.838], [-2.502, 6.201, -6.837], [-0.016, 2.642, -6.838], [-1.259, 5.389, -6.868], [-1.258, 1.831, -6.872], [-5.035, 3.557, -5.696], [-1.26, 4.437, -5.659], [-6.293, 4.436, -5.686], [-5.036, 7.12, -5.698], [-6.294, 0.876, -5.686], [-3.778, 0.876, -5.685], [-3.778, 4.436, -5.686], [-1.26, 0.877, -5.662], [0.001, 0.011, -5.657], [0.001, 3.572, -5.658], [-2.52, 3.571, -5.658], [-2.52, 0.011, -5.658], [-5.035, 2.669, -4.413], [-6.291, 5.342, -4.415], [-5.036, 6.232, -4.415], [-3.78, 5.343, -4.416], [-3.779, 1.782, -4.415], [-6.292, 1.782, -4.416], [-7.549, 6.231, -4.396], [0.003, 2.671, -4.398], [-1.259, 5.347, -4.404], [-2.52, 2.671, -4.398], [-1.259, 1.785, -4.406], [-2.521, 6.231, -4.397], [0.0, 0.0, -3.147], [-1.259, 4.451, -3.147], [0.0, 3.561, -3.147], [-1.259, 0.89, -3.147], [-5.036, 0.0, -3.147], [-6.294, 4.451, -3.147], [-5.036, 3.561, -3.147], [-6.294, 0.89, -3.147], [-2.518, 0.0, -3.147], [-3.777, 4.451, -3.147], [-2.518, 3.561, -3.147], [-3.777, 0.89, -3.147], [-6.294, 1.78, -1.888], [0.0, 6.231, -1.888], [-6.294, 5.341, -1.888], [0.0, 2.67, -1.888], [-3.777, 1.78, -1.888], [-5.036, 6.231, -1.888], [-3.777, 5.341, -1.888], [-5.036, 2.67, -1.888], [-1.259, 1.78, -1.888], [-2.518, 6.231, -1.888], [-1.259, 5.341, -1.888], [-2.518, 2.67, -1.888], [-5.036, 3.561, -0.629], [-6.294, 0.89, -0.629], [-5.036, 0.0, -0.629], [-6.294, 4.451, -0.629], [-2.518, 3.561, -0.629], [-3.777, 0.89, -0.629], [-2.518, 0.0, -0.629], [-3.777, 4.451, -0.629], [0.0, 3.561, -0.629], [-1.259, 0.89, -0.629], [0.0, 0.0, -0.629], [-1.259, 4.451, -0.629], [-3.777, 5.341, 0.629], [-5.036, 2.67, 0.629], [-3.777, 1.78, 0.629], [-5.036, 6.231, 0.629], [-1.259, 5.341, 0.629], [-2.518, 2.67, 0.629], [-1.259, 1.78, 0.629], [-2.518, 6.231, 0.629], [-6.294, 5.341, 0.629], [-7.553, 2.67, 0.629], [-6.294, 1.78, 0.629], [-7.553, 6.231, 0.629], [-2.518, 0.0, 1.888], [-3.777, 4.451, 1.888], [-2.518, 3.561, 1.888], [-3.777, 0.89, 1.888], [0.0, 0.0, 1.888], [-1.259, 4.451, 1.888], [0.0, 3.561, 1.888], [-1.259, 0.89, 1.888], [-5.036, 0.0, 1.888], [-6.294, 4.451, 1.888], [-5.036, 3.561, 1.888], [-6.294, 0.89, 1.888], [-1.259, 1.78, 3.147], [-2.518, 6.231, 3.147], [-1.259, 5.341, 3.147], [-2.518, 2.67, 3.147], [-6.294, 1.78, 3.147], [-7.553, 6.231, 3.147], [-6.294, 5.341, 3.147], [-7.553, 2.67, 3.147], [-3.777, 1.78, 3.147], [-5.036, 6.231, 3.147], [-3.777, 5.341, 3.147], [-5.036, 2.67, 3.147], [-3.774, 4.451, 4.404], [-6.296, 0.891, 4.404], [-5.035, 0.004, 4.402], [-3.776, 0.891, 4.404], [-6.298, 4.452, 4.404], [-2.516, 0.004, 4.407], [-7.556, 3.563, 4.408], [-2.514, 3.564, 4.407], [-7.555, 0.002, 4.408], [-5.036, 3.567, 4.4], [-1.258, 4.453, 4.413], [-1.258, 0.892, 4.412], [-3.772, 5.344, 5.656], [-6.296, 1.784, 5.655], [-3.774, 1.784, 5.655], [-6.298, 5.345, 5.656], [-5.034, 6.228, 5.662], [-1.259, 5.345, 5.676], [-5.034, 2.67, 5.66], [-0.003, 2.672, 5.674], [-2.514, 6.234, 5.673], [-2.515, 2.672, 5.673], [-1.259, 1.785, 5.674], [-7.557, 6.233, 5.673], [-3.774, 0.88, 6.914], [-3.776, 4.441, 6.915], [-6.296, 4.441, 6.914], [-6.296, 0.881, 6.915], [-5.036, 0.02, 6.921], [-1.259, 4.455, 6.955], [-5.036, 3.579, 6.92], [-2.514, 0.016, 6.943], [-0.002, 3.576, 6.943], [-2.516, 3.577, 6.942], [-0.002, 0.015, 6.942], [-1.258, 0.895, 6.954], [-5.036, 2.62, 8.12], [-5.035, 6.182, 8.12], [-3.792, 1.811, 8.098], [-3.793, 5.372, 8.099], [-6.278, 5.372, 8.099], [-6.279, 1.811, 8.099], [-1.259, 5.379, 8.207], [-1.259, 1.817, 8.206], [-2.536, 6.226, 8.207], [-2.536, 2.665, 8.206], [-7.535, 2.665, 8.207], [-7.535, 6.226, 8.207], [-7.219, 1.104, 9.959], [-2.852, 1.105, 9.959], [-7.219, 4.667, 9.96], [-2.852, 4.666, 9.96], [-5.036, 6.455, 10.104], [-5.036, 2.896, 10.096], [-1.259, 6.434, 11.102], [-1.259, 2.873, 11.1], [-6.772, 6.422, 12.192], [-6.771, 2.861, 12.19], [-3.302, 6.422, 12.189], [-3.302, 2.861, 12.187], [-5.036, 4.636, 13.182], [-5.036, 1.076, 13.182], [-1.26, 4.637, 13.19], [-1.26, 1.078, 13.19], [-6.925, 1.073, 15.259], [-6.925, 4.634, 15.259], [-3.148, 1.073, 15.26], [-3.148, 4.633, 15.26], [-1.259, 2.857, 15.302], [-1.259, 6.417, 15.302], [-5.036, 2.858, 15.294], [-5.036, 6.419, 15.293], [-6.923, 2.853, 17.401], [-6.923, 6.414, 17.401], [-3.149, 2.852, 17.403], [-3.149, 6.413, 17.403], [-1.26, 1.072, 18.193], [-1.26, 4.633, 18.193], [-5.035, 1.072, 18.189], [-5.035, 4.633, 18.189], [-6.924, 1.072, 19.688], [-6.924, 4.633, 19.688], [-3.148, 1.072, 19.692], [-3.148, 4.633, 19.692], [-1.26, 6.413, 20.474], [-1.26, 2.852, 20.474], [-5.034, 6.413, 20.472], [-5.034, 2.853, 20.472], [-6.924, 6.411, 22.58], [-6.924, 2.85, 22.579], [-3.147, 6.411, 22.582], [-3.147, 2.85, 22.582], [-1.258, 1.072, 22.618], [-1.258, 4.632, 22.618], [-5.036, 1.072, 22.618], [-5.036, 4.632, 22.618]]}}], "notes_on_the_results": {"notes": ["the search could add or remove atoms at the chemical potentials given, as if from a reservoir, and the interface energy includes what that gained; had the two crystals been their only source, with pure elements left over, the same cells would give 3.92 J/m², or less if those elements reacted in turn"]}, "run_times": ["structure search with the learned potential PET-MAD, 7 runs (187 to 240 atoms): 860 to 1,234 s each on 16 vCPUs (AMD EPYC, Intel Xeon).", "r²SCAN relaxation in our DFT code, 3 runs (212 to 220 atoms): 388 to 1,137 s each on 16 vCPUs (Intel Xeon).", "r²SCAN single point in our DFT code (220 atoms): 924 s on 16 vCPUs (Intel Xeon).", "r²SCAN single point in our DFT code, 2 runs (212 to 220 atoms): 156 to 206 s each on 16 vCPUs (Intel Xeon)."]}